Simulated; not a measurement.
{"formula": "RbVBr3", "space_group": "P6_3/mmc", "property": "infrared spectrum", "method": {"name": "r²SCAN+U+rVV10 (U = 1 eV on V), from the harmonic vibrations at Γ and the Born charges, with those charges from Berry phases, and with the electronic permittivity in HSE06", "program": "dft", "known_error": "In our tests of r²SCAN on 200 measured infrared and Raman lines of 41 crystals, half of the frequencies were within 1.6% and nine in ten within 7%, soft ones worst, but no intensity was compared with a measurement; none of those tests was on a magnet."}, "notes": ["By symmetry, the optical modes are A1g + E1g + 3E2g, seen in Raman spectra alone; 2A2u + 3E1u, seen in infrared spectra alone; and A2g + 2B1g + B1u + 2B2u + 2E2u, seen in neither.", "Only a few kinds of bond are examined in naming a mode's motion, so it may also stretch others.", "The magnetic order has less symmetry than the atoms, and the modes are averaged over its domains, so any splitting that it causes is left out.", "The lines are at their harmonic, transverse frequencies. Stability away from Γ wasn't calculated. Intensities are areas, averaged over directions and for a mole of the formula as it's written. A relative one has the largest as 100, and is null where symmetry forbids the line. Brackets give the direction of the field that is absorbed. Only the main shares of the kinetic energy are given.", "The remaining notes are on the crystal's structure and ground state.", "In our tests on five chlorides and bromides, the gap in r²SCAN with a U was up to 1.5 eV too narrow.", "r²SCAN+U+rVV10 can choose the wrong magnetic order, or give one to a crystal that really has none."], "caution": "Some of these results are doubtful; see the notes after them.", "structure": {"cell": {"a": 7.388, "c": 6.256}, "sites": [["Rb", "2c", "1/3", "2/3", 0.25], ["V", "2a", 0, 0, 0], ["Br", "6h", 0.8343, 0.6686, 0.25]], "relaxed_in": "r²SCAN+U+rVV10 (U = 1 eV on V)", "starting_structure": "a measured one from the Crystallography Open Database"}, "values": {"infrared_active_lines": 5, "strongest_line_cm-1": 212, "its_intensity_km_per_mol": 120, "total_intensity_km_per_mol": 316, "highest_polar_longitudinal_frequency_cm-1": 261, "lines": [{"frequency_cm-1": 20, "symmetry": "A2g", "relative_intensity": null, "raman_active": false, "kinetic_energy": "Br 100%"}, {"frequency_cm-1": 42, "symmetry": "A2u (∥ c)", "relative_intensity": 20, "raman_active": false, "kinetic_energy": "Rb 77%, Br 19%"}, {"frequency_cm-1": 42, "symmetry": "B1g", "relative_intensity": null, "raman_active": false, "kinetic_energy": "Rb 100%"}, {"frequency_cm-1": 50, "symmetry": "E2g", "relative_intensity": null, "raman_active": true, "kinetic_energy": "Rb 91%"}, {"frequency_cm-1": 56, "symmetry": "E1u (⊥ c)", "relative_intensity": 49, "raman_active": false, "kinetic_energy": "Rb 76%, Br 19%"}, {"frequency_cm-1": 74, "symmetry": "B1u", "relative_intensity": null, "raman_active": false, "kinetic_energy": "Br 100%"}, {"frequency_cm-1": 86, "symmetry": "E2g", "relative_intensity": null, "raman_active": true, "kinetic_energy": "Br 91%"}, {"frequency_cm-1": 96, "symmetry": "E2u", "relative_intensity": null, "raman_active": false, "kinetic_energy": "Br 86%"}, {"frequency_cm-1": 103, "symmetry": "E1u (⊥ c)", "relative_intensity": 2, "raman_active": false, "kinetic_energy": "Br 93%"}, {"frequency_cm-1": 103, "symmetry": "E1g", "relative_intensity": null, "raman_active": true, "kinetic_energy": "Br 100%"}, {"frequency_cm-1": 126, "symmetry": "B2u", "relative_intensity": null, "raman_active": false, "kinetic_energy": "Br 80%, V 20%"}, {"frequency_cm-1": 139, "symmetry": "E2g", "relative_intensity": null, "raman_active": true, "kinetic_energy": "Br 100%"}, {"frequency_cm-1": 140, "symmetry": "B1g", "relative_intensity": null, "raman_active": false, "kinetic_energy": "Br 100%"}, {"frequency_cm-1": 172, "symmetry": "A1g", "relative_intensity": null, "raman_active": true, "kinetic_energy": "Br 100%"}, {"frequency_cm-1": 210, "symmetry": "E2u", "relative_intensity": null, "raman_active": false, "kinetic_energy": "V 86%", "motion": "stretches V–Br"}, {"frequency_cm-1": 212, "symmetry": "A2u (∥ c)", "relative_intensity": 100, "raman_active": false, "kinetic_energy": "V 82%, Br 18%", "motion": "stretches V–Br"}, {"frequency_cm-1": 248, "symmetry": "E1u (⊥ c)", "relative_intensity": 93, "raman_active": false, "kinetic_energy": "V 76%, Br 24%", "motion": "stretches V–Br"}, {"frequency_cm-1": 257, "symmetry": "B2u", "relative_intensity": null, "raman_active": false, "kinetic_energy": "V 80%, Br 20%", "motion": "stretches V–Br"}]}, "ground_state": {"method": "r²SCAN+U+rVV10", "program": "dft", "energy_above_hull_meV_per_atom": 0, "magnetic_order": "antiferromagnetic"}, "notes_on_the_results": {"notes": ["Those differ slightly, which adds to the error of any difference between the runs, and can by itself fail a check.", "The field's k-mesh was a little too coarse. So HSE06's response is corrected by half of the change that PBEsol+U shows from that mesh to a converged one, since HSE06's electronic permittivity changed by about that share in our tests. Uncorrected, the mean electronic permittivity is 3.19. In our tests HSE06's electronic permittivity was 5% below the measured one in MnO, and 7 to 25% below PBEsol+U's in four oxides.", "The second strongest line, at 248 cm⁻¹, is 93% as strong as the strongest, so a small error could make them change places.", "The Born charges, as means over directions and each element's atoms, are 1.35 for Rb, 1.54 for V and −0.96 for Br. A line's dipole needn't follow from the mean Born charges, since their principal values run from 1.29 to 2.04 for V and from −1.21 to −0.58 for Br.", "The lowest vibration at Γ, at 20 cm⁻¹, is too near zero to tell whether the crystal would distort."]}, "run_times": {"this_property": ["r²SCAN+U+rVV10 finite-difference Γ-point phonons with their ground state (20 atoms, 18 k-points, spin-polarised): 2.5 min on 16 vCPUs (AMD EPYC).", "r²SCAN+U+rVV10 single point with Berry-phase polarisation, 13 runs (20 atoms, 24 k-points, spin-polarised): 10 to 22 s each on 16 vCPUs (AMD EPYC), summing to 3.9 min.", "HSE06 single point (20 atoms, 4 k-points, spin-polarised): 17 s on 16 vCPUs (AMD EPYC).", "HSE06 DFPT permittivity and Born charges with their ground state (20 atoms, 4 k-points, spin-polarised): 12 min on 32 vCPUs (AMD EPYC).", "PBEsol+U single point (20 atoms, 18 k-points, spin-polarised): 15 s on 4 vCPUs (AMD EPYC).", "PBEsol+U single point (20 atoms, 90 k-points, spin-polarised): 14 s on 16 vCPUs (AMD EPYC).", "PBEsol+U single point with band energies, 2 runs (20 atoms, 90 k-points, spin-polarised): 22 s (bands at 48 k-points) and 24 s (bands at 41 k-points) on 16 vCPUs (AMD EPYC).", "PBEsol+U DFPT permittivity and Born charges with their ground state (20 atoms, 4 k-points, spin-polarised): 1.8 min on 4 vCPUs (AMD EPYC).", "PBEsol+U DFPT permittivity and Born charges with their ground state (20 atoms, 36 k-points, further k-points of its own for the field's response, spin-polarised): 45 s on 16 vCPUs (AMD EPYC).", "Together these used 8.6 vCPU-hours."]}}